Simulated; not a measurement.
{"formula": "Y2ScAg", "space_group": "P4/mmm", "property": "relaxed structure and formation energy", "method": {"name": "r²SCAN", "program": "dft", "known_error": "On alloys and other crystals with few anions or none in our tests, it missed measured formation enthalpies by 0.05 eV per atom and volumes by 1.5% on average. Its competing phases and elements may have used any of our builds. Put on one zero, their energies agreed within 0.13 meV per atom in nine of ten, but about one magnetic run in fifty ended in another state."}, "notes": ["A learned potential took the relaxation's first steps, and DFT finished it. No distortion of lower symmetry was looked for, except any that an order of spins or orbitals brings, so the crystal may be unstable against one.", "The hull is built from a list of measured and predicted phases of these elements, in the same method. Most of those were relaxed by a learned potential and then loosely by DFT, which in a few left the potential's cell as it was.", "In our tests the cohesive energies of 22 transition metals missed by 0.4 eV per atom on average, and a compound carries its elements' errors in proportion.", "The states at the Fermi level are averaged over about 0.1 eV.", "The formation energy is relative to hcp Y (ferromagnetic in r²SCAN, unlike the real metal; the moments lower that metal by about 40 meV per Y atom), hcp Sc (ferromagnetic in r²SCAN, unlike the real metal; the moments lower that metal by about 40 meV per Sc atom) and fcc Ag.", "Our list of phases has no other structure of this formula, so none was compared.", "r²SCAN can give a metal moments that are too large, or that the real one lacks, and can choose the wrong order."], "values": {"formation_energy_eV_per_atom": -0.108, "energy_above_hull_meV_per_atom": 58, "cohesive_energy_eV_per_atom": 3.89, "band_gap_eV": 0.0, "states_at_fermi_level_per_eV_per_atom": 0.95, "unenhanced_sommerfeld_coefficient_mJ_per_K2_per_mol_of_atoms": 2.24, "density_g_per_cm3": 5.12, "volume_Å3_per_atom": 26.83, "magnetic_order": "ferromagnetic", "kind_of_order_is_decided_in_this_method": true, "net_moment_μB_per_formula_unit": 2.33, "dimensions_of_bonding": 3, "is_polar": false, "nearest_neighbours_Å": {"Y–Ag": 3.13, "Y–Sc": 3.46}, "neighbours": {"Y": "4 Ag at 3.13 Å, 4 Sc at 3.46 Å and 4 Y at 3.56 Å", "Sc": "8 Y at 3.46 Å and 4 Sc at 3.56 Å [cuboctahedron]", "Ag": "8 Y at 3.13 Å and 4 Ag at 3.56 Å"}, "lowest_mixture_of_other_formulas": [{"formula": "Y2Ag", "space_group": "Pnma", "share_of_atoms": 0.75, "formation_energy_eV_per_atom": -0.221, "structure_is_by_analogy": true}, {"formula": "Sc", "share_of_atoms": 0.25}], "energy_above_that_mixture_meV_per_atom": 58}, "structure": {"cell": {"a": 3.565, "c": 8.446}, "sites": [["Y", "2g", 0, 0, 0.2805], ["Sc", "1c", 0.5, 0.5, 0], ["Ag", "1d", 0.5, 0.5, 0.5]], "relaxed_in": "r²SCAN", "before_relaxation": {"source": "a calculated one from the Alexandria database", "space_group": "P4/mmm", "cell": {"a": 3.542, "c": 8.454}, "sites": [["Y", "2g", 0, 0, 0.2717], ["Sc", "1c", 0.5, 0.5, 0], ["Ag", "1d", 0.5, 0.5, 0.5]]}}, "run_times": {"relaxation_and_ground_state": ["The learned potential PET-MAD, first guess at the structure, which DFT may not use (4 atoms): 11 s on 4 vCPUs (AMD EPYC).", "r²SCAN single point, 9 runs: from 9 s (4 atoms, 384 k-points, light settings) to 82 s (8 atoms, 392 k-points, spin-polarised) on 4 vCPUs, summing to 5.4 min.", "r²SCAN single point, 3 runs (16 atoms, spin-polarised): from 10 s (128 k-points, light settings) to 30 s (484 k-points) on 16 vCPUs (AMD EPYC), summing to 57 s.", "r²SCAN relaxation (4 atoms, 384 k-points, spin-polarised, 5 steps): 29 s on 4 vCPUs (AMD EPYC).", "r²SCAN relaxation, 4 runs (spin-polarised, 5 steps): from 16 s (4 atoms, 1,960 k-points) to 32 s (4 atoms, 1,936 k-points) on 16 vCPUs, summing to 96 s.", "r²SCAN single point, 2 runs (8 atoms, spin-polarised, light settings): 33 s (192 k-points) and 50 s (243 k-points) on 4 vCPUs (Intel Xeon).", "r²SCAN single point with band energies (4 atoms, 1,936 k-points, bands at 205 k-points, spin-polarised): 18 s on 16 vCPUs (Intel Xeon).", "Together these used 75 vCPU-minutes."]}}